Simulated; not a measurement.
{"property": "capture of carriers at a defect's level", "host": "α-quartz SiO₂", "formula": "SiO2", "space_group": "P3_221", "defect": "S on a site of O next to an interstitial F", "symbol": "S_O–F_i", "level": "(+1/0)", "method": "Every value is calculated by DFT, and not measured, in our plane-wave PAW DFT code. Each is under its method's name: the screened hybrid HSE06; DD-r²SCAN, which is r²SCAN with a share of 1/ε∞ = 0.417 of unscreened exact exchange; the middle-range hybrid HISS; or plain r²SCAN, whose gap is too narrow. The cell has 144 sites, on r²SCAN's lattice, with one mean-value k-point and smooth cutoffs centred on 510 eV (HSE06 and HISS) and 570 eV (DD-r²SCAN and r²SCAN). Each charge's start came from a search of many sites, shapes and spins in r²SCAN and HSE06, on an earlier build. HSE06 relaxed those starts. To find two states that a downhill path joins, one charge's structure is then given the other charge and relaxed. Each method relaxed both states at those spins, and followed each along the line through the minima, with closed shells kept unpolarised. Lower electronic states were searched for at both minima's structures, and not at the other points. The points take a looser SCF tolerance than the default, which moved a test's energy by under 0.2 meV. Where the carrier leaves its orbital on the defect, the difference of the two curves is extended as a straight line. Levels have Kumagai and Oba's correction (Phys. Rev. B 89, 195205), and count from that method's own band edges. The ions beyond the cell are added, as a second vibration that a point charge displaces, to the relaxation energies, Huang–Rhys factors, light, barriers and cross-sections. Cross-sections follow Alkauskas, Yan and Van de Walle (Phys. Rev. B 90, 075202), on each method's anharmonic curves. All take HSE06's electron–phonon coupling with the bands within 26 meV of the edge, uncorrected for the cell's charge, and a point charge's Sommerfeld factor at HSE06's harmonic mean mass. That analysis is by our own code. There is no spin–orbit coupling, dispersion term, vibrational entropy or narrowing of the gap by vibrations.", "lab_check": {"result": "This kind missed most of the marks that were set before it was compared with measurements. Only its levels passed. The figures are HSE06's, mostly for Si, Ge and GaN, and no gate oxide or silicon nitride was checked.", "levels": "Passed in HSE06 and DD-r²SCAN, and missed in the other two. 55 of 57 were found, and missed by 0.13 eV on average (10% of the gap), and by up to 0.67. DD-r²SCAN's missed by 0.13, HISS's by 0.18 and r²SCAN's by 0.28. Differences within a host missed by 0.14 eV, which is 90% of their mean size, though those over 0.2 eV had the right sign in 93% of pairs. The only three in oxides (Ga₂O₃ and ZnO) were all about 0.4 eV too shallow (34 to 71% of their depth). HSE06's gaps of GaN and AlN are 8% too narrow, and the other hybrids' 5 to 16% too wide. Oxides' gaps may be further off.", "relaxation_energies": "Missed. 20 were too large by 0.17 eV on average (53% of the measured mean), as an offset and not a factor, and the other hybrids' were larger still. In GaN about 0.07 eV of that comes from how the measured ones are defined. Changes within a host were good to 28%, and those over 0.1 eV had the right sign in 96% of pairs. Ten phonon energies were 37% too low, largely as they leave out the ions beyond the cell.", "light": "Missed. All 16 energies were too low, by 0.45 eV on average (17%; DD-r²SCAN's missed by 12% and HISS's by 11%) and by up to 1.3 in ZnO, though changes over 0.2 eV within a host all had the right sign. Ten widths in GaN were within 11% on average, but their order was unreliable.", "cross_sections": "Missed badly. 30 of 44 got a value. The 16 that release under three times their relaxation energy were off by a median factor of 10, and by up to 10⁵. The other 14 were off by a median factor of about 6,000, and by up to 10¹⁰ or more, nearly all too low, as were all 7 at attractive centres.", "barriers": "Missed. The cross-sections' own had a value for only 11, which missed by 0.02 eV on average, or as much as their size. Of the 16 classical barriers on the curves, 8 were under 0.1 eV, and the rest were 0.12 to 2.3 eV. So a high barrier or a small cross-section here doesn't show that the real capture is slow."}, "known_error": "A random sample, of 69 levels of 25 defects, was repeated in HSE06 in a cell about twice as large, at one k-point. In gaps over 2 eV the levels moved by 0.3% of the gap on average, the relaxation energies by 1.5% of their mean and the barriers by 5% of theirs. In narrower gaps those were 1.3%, 7% and 27%, the last mostly in a few cases. Cross-sections typically moved under twofold, but at worst by over 10⁵ (in Ge). By the later, fuller set of those repeats, about one in nine distances between the minima, and one in seven Huang–Rhys factors, moved by 10% or more. Searching 26 crossings in all coordinates changed their barriers by about 20% of their mean, and lowered 5 by over 0.1 eV. In a small cell, VASP's HSE06 repeated 172 sums of the two relaxation energies to 0.3% of their mean in the wider gaps, and to 0.5% in the narrower. In one more it ended in another electronic state, and was 55% higher. A barrier that rests on an extended curve is rough. Searching 61 defects again, with three times the random moves, found a lower state at 7 of their 183 stable charges (4%).", "definitions": "Q is the mass-weighted distance along the straight line from the higher charge's minimum (x = 0) to the lower's (x = 1). A charge's relaxation energy is its energy at the other's structure above its own minimum. Its phonon energy is from the cell's curvature along Q about that minimum, and its Huang–Rhys factor counts the phonons in its relaxation. A barrier on the curves is the least classical energy at which the two states meet, with the carrier at its band's edge. Tunnelling or a crossing off the line can make a real activation energy far lower, and a repulsive centre's field adds to it. Marcus's is (released − λ)²/4λ, for the mean relaxation energy λ, where the two are within twofold. A capture is inverted if it releases more than the final charge's relaxation energy. Light's energies are vertical ones, between the level and that band's edge. They're given where they lie in the gap and both charges keep the carrier on the defect, and don't show that it glows. A width is at half height, for a Gaussian. It takes one vibration along the line for all those in the cell, and so is narrower than they would give wherever soft and stiff ones both take part. A cross-section is for direct capture by many phonons alone, into one final structure, and is the coefficient over √(3kT/m), with the density-of-states mass. It leaves out capture through excited or hydrogen-like states, other vibrations, Auger capture and light, so a real one can be far larger. The carrier is taken to be in its band, though many oxides trap holes by themselves. A host's atom between the sites, with an empty site beside it, has sometimes just swung aside by about 1 Å, with its bonds whole. A small v is a vacancy.", "notes_with_values_in_HSE06_unless_they_name_another_method": ["Some of these results are doubtful; see the notes after them."], "band_gap_eV": {"HSE06": 7.82, "DD-r²SCAN": 10.58, "HISS": 8.97, "r²SCAN": 6.61}, "level_above_valence_band_eV": {"HSE06": 2.14, "DD-r²SCAN": 3.52, "HISS": 2.7, "r²SCAN": 1.14}, "distance_between_the_minima_u½Å": {"HSE06": 5.95, "DD-r²SCAN": 6.92, "HISS": 6.56, "r²SCAN": 5.79}, "longest_move_of_an_atom_Å": {"HSE06": 0.63, "DD-r²SCAN": 0.73, "HISS": 0.69, "r²SCAN": 0.61}, "part_of_each_relaxation_energy_from_ions_beyond_the_cell_eV": 0.33, "states": [{"charge": 1, "net_spin_μB": 0, "structure_in_HSE06": "One S lies 0.57 Å from a 2-fold site of O, with 1 O at 1.77 Å and 2 Si at 2.18 to 2.55 Å. One F lies between the sites, with 1 Si at 1.56 Å. Those two atoms are 3.83 Å apart.", "relaxation_energy_eV": {"HSE06": 2.17, "DD-r²SCAN": 2.45, "HISS": 2.38, "r²SCAN": 1.67}, "phonon_energy_meV": {"HSE06": 39, "DD-r²SCAN": 39, "HISS": 40, "r²SCAN": 37}, "Huang_Rhys_factor": {"HSE06": 49.0, "DD-r²SCAN": 57.0, "HISS": 54.0, "r²SCAN": 39.0}}, {"charge": 0, "net_spin_μB": 1, "structure_in_HSE06": "One S lies 0.68 Å from a 2-fold site of O, with 2 Si at 2.09 to 2.65 Å and 1 O at 2.65 Å. One F lies between the sites, with 1 Si at 1.59 Å. Those two atoms are 4.22 Å apart.", "relaxation_energy_eV": {"HSE06": 3.25, "DD-r²SCAN": 3.67, "HISS": 3.59, "r²SCAN": 3.13}, "phonon_energy_meV": {"HSE06": 23, "DD-r²SCAN": 22, "HISS": 22, "r²SCAN": 23}, "Huang_Rhys_factor": {"HSE06": 130.0, "DD-r²SCAN": 160.0, "HISS": 150.0, "r²SCAN": 120.0}}], "electron_capture": {"reaction": "S_O–F_i(+1) + e⁻ → S_O–F_i(0)", "centre": "attractive", "energy_released_eV": {"HSE06": 5.68, "DD-r²SCAN": 7.06, "HISS": 6.27, "r²SCAN": 5.47}, "Marcus's_barrier_eV": {"HSE06": 0.82, "DD-r²SCAN": 1.3, "HISS": 0.9, "r²SCAN": 0.98}, "emitted_light_eV": {"HSE06": 2.44, "DD-r²SCAN": 3.39, "HISS": 2.68, "r²SCAN": 2.34}, "its_width_at_0_K_eV": {"HSE06": 0.81, "DD-r²SCAN": 0.82, "HISS": 0.83, "r²SCAN": 0.82}, "absorbed_light_that_frees_the_carrier_eV": {"DD-r²SCAN": 9.51, "HISS": 8.65}, "doubts_on_the_cross_section": "An attractive centre often captures much faster through its hydrogen-like states.", "direct_multiphonon_cross_section_at_300_K_cm²": {"HSE06": 1.3e-19, "DD-r²SCAN": "under 1e-24", "HISS": 1.3e-20, "r²SCAN": 5.2e-19}, "in_HSE06": {"coupling_eV_per_u½Å": 0.042, "coupling_taken_at": "S_O–F_i(0)", "Sommerfeld_factor_at_300_K": 25.0, "coefficient_at_300_K_cm³_per_s": 2.2e-12, "cross_section_cm²": {"150 K": 4.9e-20, "450 K": 5.1e-19}, "its_activation_energy_near_300_K_eV": 0.07}}, "hole_capture": {"reaction": "S_O–F_i(0) + h⁺ → S_O–F_i(+1)", "centre": "neutral", "energy_released_eV": {"HSE06": 2.14, "DD-r²SCAN": 3.52, "HISS": 2.7, "r²SCAN": 1.14}, "barrier_on_the_curves_eV": {"HSE06": 0.0, "DD-r²SCAN": "not found, as the level stops moving", "HISS": 0.05}, "Marcus's_barrier_eV": {"HSE06": 0.03, "DD-r²SCAN": 0.02, "HISS": 0.01, "r²SCAN": 0.17}, "emitted_light_eV": {"DD-r²SCAN": 1.07, "HISS": 0.32}, "absorbed_light_that_frees_the_carrier_eV": {"HSE06": 5.39, "DD-r²SCAN": 7.2, "HISS": 6.29, "r²SCAN": 4.26}, "doubts_on_the_cross_section": "A value over 1.0e-14 cm² passes what s-wave scattering allows at 300 K, so it only shows that the capture is very fast.", "direct_multiphonon_cross_section_at_300_K_cm²": {"HSE06": 1.1e-13, "HISS": 4.6e-14, "r²SCAN": 3.5e-15}, "its_range_among_the_hybrids_in_decades": 0.4, "in_HSE06": {"coupling_eV_per_u½Å": 0.024, "coupling_taken_at": "S_O–F_i(+1)", "Sommerfeld_factor_at_300_K": 1.0, "coefficient_at_300_K_cm³_per_s": 6.1e-07, "cross_section_cm²": {"150 K": 1.6e-13, "450 K": 8.2e-14}, "its_activation_energy_near_300_K_eV": -0.02}}, "agreement_between_methods": {"the_level_lies": {"in the gap's lower half": "HSE06, DD-r²SCAN, HISS and r²SCAN"}, "the_lower_barrier_on_the_curves_is": {"the hole's": "HSE06, HISS and r²SCAN"}, "the_electron's_capture_is": {"inverted": "HSE06, DD-r²SCAN, HISS and r²SCAN"}, "the_hole's_capture_is": {"not inverted": "HSE06 and r²SCAN", "inverted": "DD-r²SCAN and HISS"}, "range_of_λ_among_the_hybrids_as_percent_of_its_mean": 12}, "atoms_in_HSE06": {"orbital_that_takes_the_carrier": "By Löwdin's projections at x = 0.5 and one k-point, which can make like atoms differ, it has 68% on S1 (mostly p) and 18% on O1 (mostly p), and 1% on the half of the atoms that is furthest from the defect.", "bonds_and_near_distances_that_change_most_Å_from_+1_to_0": ["S1–O1 1.768 → 2.650", "Si3–O1 1.800 → 1.608", "Si1–S1 2.550 → 2.655", "Si1–O1 1.704 → 1.605", "Si2–S1 2.177 → 2.088", "O2–Si4 1.651 → 1.619"], "columns": "atom | place at x = 0, in Å from the defect's middle | move to x = 1, in Å | moments at x = 0 and 1, in μB | Bader charges likewise", "nearest_atoms": ["S1 | 1.57 -0.83 -0.71 | -0.07 -0.43 -0.46 | 0.00 0.77 | -0.13 -0.71", "F1 | -1.57 0.83 0.71 | -0.26 -0.18 -0.13 | 0.00 0.00 | -0.87 -0.89", "Si1 | -0.83 -0.10 -0.29 | 0.14 0.03 0.05 | 0.00 0.01 | 3.34 3.34", "O1 | 0.72 0.50 0.07 | -0.14 0.19 0.29 | 0.00 0.06 | -1.46 -1.66", "Si2 | 2.62 -0.02 -2.44 | -0.02 -0.09 -0.08 | 0.00 0.04 | 3.24 3.23", "O2 | 0.12 2.72 1.76 | -0.04 0.19 0.06 | 0.00 0.00 | -1.66 -1.67", "O3 | 2.54 -1.22 -3.51 | 0.14 0.13 -0.29 | 0.00 0.03 | -1.66 -1.67", "Si3 | 1.29 1.83 1.14 | -0.10 0.06 0.10 | 0.00 0.01 | 3.33 3.35", "Si4 | -0.04 3.92 2.88 | -0.01 0.13 0.08 | 0.00 0.00 | 3.35 3.35"]}, "curves_in_HSE06": {"columns": "x | Q in u½Å | the cell's energy in eV above its own minimum, of S_O–F_i(+1) | of S_O–F_i(0). Brackets mark a point that the curve leaves out, as one charge's electrons are changing their state there or before it, and a dash one that wasn't obtained.", "points": ["-0.48 | -2.84 | 2.652 | –", "-0.38 | -2.24 | 1.446 | (6.420)", "-0.27 | -1.59 | 0.634 | 5.223", "-0.18 | -1.05 | 0.245 | 4.352", "0.00 | 0.00 | 0.000 | 2.914", "0.17 | 0.99 | 0.140 | 1.864", "0.33 | 1.98 | 0.453 | 1.103", "0.50 | 2.97 | 0.827 | 0.582", "0.67 | 3.97 | 1.200 | 0.249", "0.83 | 4.96 | 1.546 | 0.061", "1.00 | 5.95 | 1.841 | 0.000", "1.50 | 8.95 | 2.897 | 0.621", "1.74 | 10.38 | 3.737 | 1.417", "1.99 | 11.83 | 4.931 | 2.614"]}, "host_crystal": {"primitive_cell_Å": ["4.9192 0.0000 0.0000", "-2.4596 4.2602 0.0000", "0.0000 0.0000 5.4160"], "supercell_matrix": [[-2, 1, 0], [-2, -3, 0], [2, 1, 2]], "nearest_image_Å": 13, "means_over_directions_in_r²SCAN": {"optical_permittivity": 2.4, "static_permittivity": 4.5, "mean_longitudinal_optical_phonon_meV": 124}, "masses_of_one_band_and_valley_in_HSE06": {"electron": {"density_of_states": 0.49, "harmonic_mean": 0.49}, "hole": {"density_of_states": 4.2, "harmonic_mean": 3.0}}}, "notes_on_the_results": {"notes_with_values_in_HSE06_unless_they_name_another_method": ["This S_O–F_i(+1) lies 0.18 eV above the lowest that was found at that charge, and so is metastable. The level between the two charges' lowest states is at 2.32 eV from the valence band's edge.", "At the other charge's structure S_O–F_i(+1) has a lower electronic state than the one whose values are given: by 0.63 eV in HSE06 (net spin 2 μB), 1.09 eV in DD-r²SCAN (net spin 2 μB), 0.86 eV in HISS (net spin 2 μB) and 0.50 eV in r²SCAN (net spin 2 μB).", "In HSE06, DD-r²SCAN, HISS and r²SCAN an atom moves by over 0.6 Å, so one straight vibration describes the change only roughly.", "In DD-r²SCAN the level stops moving along the line before it reaches the valence band. An excited state, which an extended curve may follow, or other motions could still take it there, so this doesn't show that holes are captured slowly.", "A level that involves a strongly relaxed state can depend on the cell. "]}, "run_times": ["HSE06 relaxation and search for lower electronic states in our DFT code, 4 runs (145 atoms): 19 to 32 s each on one H100.", "HSE06 in our DFT code: both charges' relaxations, the points of both curves, and the searches for lower electronic states (145 atoms): 202 s on one H100.", "HSE06 relaxation of the perfect supercell, and band edges in the primitive cell, in our DFT code (144 atoms): 15 s on one H200.", "HSE06 electron–phonon couplings with the band edges in our DFT code (145 atoms): 112 s on one H100.", "DD-r²SCAN in our DFT code: both charges' relaxations, the points of both curves, and the searches for lower electronic states (145 atoms): 343 s on one H100.", "DD-r²SCAN relaxation of the perfect supercell, and band edges in the primitive cell, in our DFT code (144 atoms): 16 s on one H200.", "HISS in our DFT code: both charges' relaxations, the points of both curves, and the searches for lower electronic states (145 atoms): 237 s on one H100.", "HISS relaxation of the perfect supercell, and band edges in the primitive cell, in our DFT code (144 atoms): 24 s on one H200.", "r²SCAN in our DFT code: both charges' relaxations, the points of both curves, and the searches for lower electronic states (145 atoms): 806 s on 32 vCPUs (AMD EPYC 9755).", "r²SCAN relaxation of the perfect supercell, and band edges in the primitive cell, in our DFT code (144 atoms): 10 s on 32 vCPUs (AMD EPYC)."]}